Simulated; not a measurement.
{"formula": "Ti2MnGa", "space_group": "P4/mmm", "property": "plasma frequency and Fermi velocity", "method": {"name": "r²SCAN", "program": "The DFT code and BoltzTraP2 26.3.1", "known_error": "In our tests on 28 metals, its plasma frequencies missed the measured ones by 13% in the median and were mostly too high, most of all in the magnets Fe and FeSn, at 1.7 and 2.6 times the measured."}, "notes": ["BoltzTraP2 interpolated the bands from 792 irreducible k-points. The sums over the Fermi surface are at 300 K, without spin–orbit coupling. The plasma frequency is Drude's, unscreened. All electrons are taken to have one mean free path λ, which isn't calculated. Correlations that make electrons heavier are left out."], "values": {"plasma_frequency_eV": 2.56, "rms_fermi_velocity_1e5_m_per_s": 3.48, "resistivity_times_mean_free_path_1e-16_ohm_m2": 28.8, "lowest_plasma_frequency_eV": 2.47, "highest_plasma_frequency_eV": 2.72, "resistivity_times_mean_free_path_along_best_axis_1e-16_ohm_m2": 23.1, "resistivity_times_mean_free_path_along_worst_axis_1e-16_ohm_m2": 32.9}, "structure": {"cell": {"a": 3.064, "c": 6.057}, "sites": [["Ti", "2g", 0, 0, 0.2301], ["Mn", "1c", 0.5, 0.5, 0], ["Ga", "1d", 0.5, 0.5, 0.5]], "relaxed_in": "r²SCAN", "starting_structure": "a calculated one from the Open Quantum Materials Database"}, "ground_state": {"method": "r²SCAN", "program": "dft", "energy_above_hull_meV_per_atom": 18, "magnetic_order": "none"}, "notes_on_the_results": {"notes": ["The plasma frequency is 2.47 eV in the ab plane and 2.72 along c, with a root mean square of 2.56. On their own k-mesh, these sums have 0.30 states per eV and atom at the Fermi level.", "The resistivity times λ is 32.9 × 10⁻¹⁶ Ω m² in the ab plane and 23.1 along c, with a harmonic mean of 28.8.", "The remaining notes are on the crystal's structure and ground state.", "The crystal lies 18 meV per atom above another structure of this formula, one from the Materials Project in space group F-43m."]}, "run_times": {"this_property": ["r²SCAN single point with band energies, 5 runs (4 atoms, 810 k-points): from 8 s (bands at 126 k-points) to 14 s (bands at 320 k-points) on 4 vCPUs (AMD EPYC), summing to 63 s.", "BoltzTraP2, band interpolation and Boltzmann transport, 3 runs (4 atoms, 2 bands): from 5 s (126 irreducible k-points) to 8 s (792 irreducible k-points) on 4 vCPUs (AMD EPYC), summing to 18 s.", "Together these used 5.4 vCPU-minutes."]}}